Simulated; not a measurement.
{"formula": "Pr3Ni4Ge4", "space_group": "Immm", "property": "electron–phonon coupling and superconductivity", "method": {"name": "Harmonic phonons and their coupling to the electrons by linear response in r²SCAN, without spin–orbit coupling, and then the isotropic Eliashberg equations, with an assumed μ* of 0.13, the conventional value (arXiv:cond-mat/9604124), which we take at the phonons' root mean square energy", "program": "our DFT code", "known_error": "In our tests on 39 superconductors it gave 0.3 to 5.5 times the measured transition temperature, and typically 1.3 times, on 20 its λ was typically 1.5 times the value inferred from experiment, and a few metals that hardly superconduct, or don't, got transitions of up to 12 K, but no crystal in those tests has 4f moments."}, "notes": ["The mesh of phonons stands for a supercell 12 Å wide. The electrons' smearing of 0.4 eV, with which the phonons were calculated, can hide a weak charge-density wave. For the sums over the Fermi surface, the phonons and their coupling were interpolated onto a much denser mesh.", "The 4f moments of Pr, which would break the pairs and could remove any transition, are left out.", "In our test, V and two compounds of Ni got three to five times their measured transitions, and other crystals that are rich in V, Cr or Ni may too.", "Our own script gets the gap at 0 K, which is Δ and not 2Δ, from the isotropic transition by Mitrović's fit, the coherence length from that gap, and the penetration depth from λ and the plasma energy, as means over directions for a crystal without defects.", "The remaining notes are on the crystal's structure and ground state.", "Pr is calculated as trivalent, with its 4f electrons held in the core, so their moment and levels are left out. Its PAW file is pslibrary's, regenerated with an added f projector that was set by agreement with VASP."], "caution": "The crystal's structure or ground state is in some doubt; see the notes after the results.", "values": {"electron_phonon_coupling_lambda": 0.55, "lambda_by_the_element_that_moves": {"Pr": 0.2, "Ni": 0.19, "Ge": 0.16}, "three_lowest_branches_share_of_lambda_percent": 23, "most_strongly_coupled_share_of_the_zone_that_gives_half_of_lambda_percent": 43, "superconducting_temperature_without_4f_moments_K": 1.5, "superconducting_temperature_at_other_mu_star_without_4f_moments_K": {"0.10": 2.3, "0.16": 0.85}, "superconducting_temperature_anisotropic_without_4f_moments_K": 1.6, "superconducting_temperature_by_mcmillans_formula_without_4f_moments_K": 1.6, "superconducting_temperature_by_allen_and_dynes_formula_without_4f_moments_K": 1.7, "superconducting_gap_without_4f_moments_meV": 0.22, "gap_spread_without_4f_moments_percent": 62, "london_penetration_depth_without_4f_moments_nm": 70, "coherence_length_without_4f_moments_nm": 220, "sommerfeld_coefficient_with_phonon_enhancement_mJ_per_K2_per_mol_of_formula_units": 27, "states_of_both_spins_at_fermi_level_per_eV_per_atom": 0.67, "plasma_energy_eV": 3.5, "root_mean_square_fermi_speed_1e6_m_per_s": 0.36, "coupling_weighted_logarithmic_mean_phonon_energy_meV": 12, "coupling_weighted_root_mean_square_phonon_energy_meV": 15, "lambda_times_mean_square_phonon_energy_meV2": 120, "phonon_energy_below_which_half_of_lambda_lies_meV": 12, "highest_phonon_energy_meV": 33}, "structure": {"cell": {"a": 4.162, "b": 4.184, "c": 23.764}, "sites": [["Pr", "2a", 0, 0, 0], ["Pr", "4j", 0.5, 0, 0.1506], ["Ni", "4i", 0, 0, 0.2484], ["Ni", "4j", 0.5, 0, 0.4006], ["Ge", "4i", 0, 0, 0.4461], ["Ge", "4j", 0.5, 0, 0.3004]], "relaxed_in": "r²SCAN", "starting_structure": "a calculated one from the Materials Project"}, "ground_state": {"method": "r²SCAN", "program": "our DFT code", "energy_above_hull_meV_per_atom": 0, "magnetic_order_without_4f_moments": "none"}, "notes_on_the_results": {"notes": ["The anisotropic transition temperature is from equations that let the gap vary over the Fermi surface, and follow the density of states away from the Fermi level. At a quarter of that temperature, the middle 90% of the states at the Fermi level have gaps of 0.16 to 0.31 meV, a spread of 62% of their mean.", "With an eighth of the points on the mesh for the Fermi surface, λ comes out within 1%, and the transition within 0.1 K. The full mesh's density of states is within 3% of the converged one. The phonons' own mesh wasn't refined. The phonons were calculated directly at none of the wavevectors that would double the primitive cell, so an instability there could be missed.", "The remaining notes are on the crystal's structure and ground state.", "Learned potentials relaxed some other structures of this formula and put them higher, and DFT didn't calculate them, so one may still be lower."]}, "run_times": {"this_property": ["Our DFT code, r²SCAN single point (11 atoms, 49 k-points): 9 s on 4 vCPUs (AMD EPYC).", "Our DFT code, r²SCAN single point (11 atoms, 480 k-points): 11 s on 16 vCPUs (AMD EPYC).", "Our DFT code, r²SCAN relaxation (11 atoms, 200 k-points, 2 steps): 11 s on 16 vCPUs (AMD EPYC).", "Our DFT code, r²SCAN DFPT electron–phonon coupling with its ground state, Boltzmann resistivity and Eliashberg equations (11 atoms, 243 k-points, 9-point q-mesh, 4,608-point fine k- and q-mesh): 96 min on 60 vCPUs (Intel Xeon).", "Together these used 96 vCPU-hours."]}}